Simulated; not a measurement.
{"formula": "SrPb2Br6·5H2O", "space_group": "C2/c", "property": "relaxed structure and formation energy", "method": {"name": "r²SCAN", "program": "dft", "known_error": "On oxides and halides in our tests, it missed measured formation enthalpies by 0.07 eV per atom and volumes by 1% on average. Its competing phases and elements may have used any of our builds. Put on one zero, their energies agreed within 0.13 meV per atom in nine of ten, but about one magnetic run in fifty ended in another state."}, "notes": ["The values with spin–orbit coupling rest on a further run, with no atom moved. All the others leave it out. In our tests on four compounds of Pb, formation energies lay 0.12 eV per atom below measured enthalpies on average without the coupling, and 0.03 below with it.", "The hull is built from a list of measured and predicted phases of these elements, in the same method. Most of those were relaxed by a learned potential and then loosely by DFT, which in a few left the potential's cell as it was.", "Without spin–orbit coupling, which lowers free atoms of Tl, Pb, Bi and Po, the cohesive energy is too high.", "The formation energy leaves out zero-point energy, which matters with so much hydrogen.", "A label such as O1 counts that element's sites, in the structure's order.", "Our list of phases has no other structure of this formula, so none was compared.", "The gap in r²SCAN is typically 20 to 30% too narrow, by our tests.", "With spin–orbit coupling a gap in r²SCAN is usually too narrow, so it needn't be nearer the real one than the gap without."], "structure": {"cell": {"a": 15.309, "b": 12.35, "c": 9.315, "beta": 114.67}, "sites": [["Sr", "4e", 0, 0.0128, 0.25], ["Pb", "8f", 0.1425, 0.4127, 0.9718], ["O", "4e", 0, 0.2169, 0.25], ["O", "8f", 0.0705, 0.0891, 0.5597], ["O", "8f", 0.1743, 0.076, 0.3112], ["H", "8f", 0.0548, 0.2644, 0.2731], ["H", "8f", 0.0524, 0.1652, 0.5491], ["H", "8f", 0.1405, 0.0915, 0.6128], ["H", "8f", 0.1796, 0.1123, 0.2222], ["H", "8f", 0.2095, 0.1215, 0.402], ["Br", "8f", 0.0668, 0.3712, 0.6077], ["Br", "8f", 0.1469, 0.1657, 0.9664], ["Br", "8f", 0.1935, 0.3688, 0.3166]], "relaxed_in": "r²SCAN", "before_relaxation": {"source": "a calculated one from the Materials Project", "space_group": "C2/c", "cell": {"a": 15.536, "b": 12.505, "c": 9.438, "beta": 114.63}, "sites": [["Sr", "4e", 0, 0.0205, 0.25], ["Pb", "8f", 0.1412, 0.4075, 0.9672], ["O", "4e", 0, 0.2222, 0.25], ["O", "8f", 0.0732, 0.0875, 0.5673], ["O", "8f", 0.1724, 0.0818, 0.311], ["H", "8f", 0.0547, 0.2697, 0.2734], ["H", "8f", 0.0609, 0.1651, 0.5666], ["H", "8f", 0.1432, 0.0842, 0.6176], ["H", "8f", 0.1795, 0.1188, 0.2239], ["H", "8f", 0.2123, 0.1214, 0.4057], ["Br", "8f", 0.0659, 0.3697, 0.6119], ["Br", "8f", 0.1485, 0.1639, 0.9694], ["Br", "8f", 0.1917, 0.3755, 0.3186]]}}, "values": {"formation_energy_eV_per_atom": -1.244, "energy_above_hull_meV_per_atom": 0, "cohesive_energy_eV_per_atom": 3.45, "band_gap_eV": 4.03, "gap_is_direct": false, "least_direct_gap_eV": 4.11, "density_g_per_cm3": 4.45, "volume_Å3_per_atom": 16.67, "magnetic_order": "none", "formation_energy_with_spin_orbit_eV_per_atom": -1.219, "band_gap_with_spin_orbit_eV": 3.24, "least_direct_gap_with_spin_orbit_eV": 3.31, "dimensions_of_bonding": 3, "is_polar": false, "nearest_neighbours_Å": {"O–H": 0.97, "H–Br": 2.32, "Sr–O": 2.52, "Pb–Br": 3.02}, "neighbours": {"Sr": "7 O at 2.52 to 2.79 Å and 2 Br at 3.19 Å [SrO₇Br₂ tricapped trigonal prism]", "Pb": "7 Br at 3.02 to 3.36 Å", "O1 and O3": "2 H at 0.97 to 0.98 Å (105 to 106° apart) and 1 Sr at 2.52 to 2.60 Å", "O2": "2 H at 0.97 and 0.98 Å (103° apart) and 2 Sr at 2.74 and 2.79 Å (Sr–O–Sr 115°)", "H1, H3, H4 and H5": "1 O at 0.97 to 0.98 Å, facing 1 Br at 2.32 to 2.42 Å (O–H···Br 147 to 175°)", "H2": "1 O at 0.97 Å, facing 1 Br at 2.59 Å (O–H···Br 159°)", "Br1": "1 H at 2.59 Å (bonded to another atom) and 3 Pb (1 at 3.02, 1 at 3.14 and 1 at 3.36 Å)", "Br2": "1 H at 2.32 Å (bonded to another atom), 2 Pb at 3.05 and 3.18 Å and 1 Sr at 3.19 Å", "Br3": "3 H (1 at 2.37, 1 at 2.39 and 1 at 2.42 Å) (bonded to other atoms) and 2 Pb at 3.02 and 3.31 Å (Pb–Br–Pb 108°)"}, "shortest_distances_of_other_pairs_Å": {"Pb–O": 3.36}, "lowest_mixture_of_other_formulas": [{"formula": "SrBr2·6H2O", "space_group": "P321", "share_of_atoms": 0.656, "formation_energy_eV_per_atom": -1.261}, {"formula": "PbBr2", "space_group": "C2/c", "share_of_atoms": 0.25, "formation_energy_eV_per_atom": -1.07, "structure_is_from": "our own calculations"}, {"formula": "SrBr2·2H2O", "space_group": "C2/c", "share_of_atoms": 0.094, "formation_energy_eV_per_atom": -1.532, "structure_is_by_analogy": true}], "energy_above_that_mixture_meV_per_atom": -5}, "notes_on_the_results": {"notes": ["DFT reaches this structure both by itself and after a learned potential has taken the relaxation's first steps. No distortion of lower symmetry was looked for, except any that an order of spins or orbitals brings, so the crystal may be unstable against one.", "Through its 7 O and 2 Br, Sr shares edges with 2 Sr, and corners with 4 Pb. Through its 7 Br, Pb shares edges with 5 Pb, and corners with 2 Sr.", "The formation energy is relative to fcc Sr (ferromagnetic in r²SCAN, unlike the real metal; the moments lower that metal by about 8 meV per Sr atom), fcc Pb, O₂ molecules, H₂ molecules and solid Br₂.", "The PbBr₂ in the mixture lies 8 meV per atom below a measured form, which is in space group Pnma (COD 9009196).", "The relaxed crystal is itself among the listed phases, one from the Materials Project, and the Materials Project or the COD lists a sample in its space group.", "No moments survive from a start with parallel spins.", "The band gap is indirect, from a point near k = (0.9, 0.11, −0.38) to the zone-boundary point k = (0.5, 0.5, 0). The least direct gap lies at the zone-boundary point k = (0.5, 0.5, 0). Here k is in the reciprocal axes of the conventional cell."]}, "run_times": {"relaxation_and_ground_state": ["The learned potential PET-MAD, first guess at the structure, which DFT may not use (48 atoms): 21 s on 4 vCPUs (AMD EPYC).", "r²SCAN single point, 2 runs (48 atoms, 12 k-points, spin-polarised): 13 to 15 s each on 16 vCPUs (AMD EPYC).", "r²SCAN single point (48 atoms, 12 k-points): 34 s on 4 vCPUs (AMD EPYC).", "r²SCAN relaxation, 4 runs (48 atoms): from 14 s (12 k-points, 4 steps) to 26 s (12 k-points, 8 steps) on 16 vCPUs (AMD EPYC), summing to 78 s.", "r²SCAN single point with band energies, 3 runs (48 atoms, 12 k-points): from 13 s (bands at 15 k-points) to 24 s (bands at 38 k-points) on 16 vCPUs (AMD EPYC), summing to 61 s.", "r²SCAN+SOC single point with band energies, 2 runs (48 atoms, 12 k-points): 35 s (bands at 11 k-points) and 37 s (with a search for the band edges over many further k-points) on 16 vCPUs (AMD EPYC).", "Together these used 67 vCPU-minutes."]}}